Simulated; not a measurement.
{"formula": "CsI", "space_group": "Pm-3m", "property": "a first look at the mean thermal expansion and, from orthorhombic up, each axis's", "method": {"name": "quasi-harmonic phonons in a learned potential, starting from the crystal as relaxed in r²SCAN+rVV10", "program": "the learned potential PET-OMat", "settings": {"potential": "PET-OMat"}, "run_in": "PET-OMat", "in_general": "The potential, not DFT, relaxes the crystal, whose phonons are calculated with it pulled and pushed. Grüneisen's relation gives the expansion, at the volume of 0 K. A potential's phonons can change erratically with strain. Which axis expands most is often wrong. The potential gives the forces and stresses. Our own scripts relax the crystal and take its compliance and force constants by finite differences, phonopy interpolates those, and the scripts sum over the modes."}, "values": {"mean_linear_thermal_expansion_at_300_K_by_a_learned_potential_in_10⁻⁶/K": null, "mean_linear_thermal_expansion_from_300_to_1000_K_by_a_learned_potential_in_10⁻⁶/K": null, "mean_Grüneisen_parameter_at_300_K_by_a_learned_potential": null, "thermal_pressure_coefficient_at_300_K_by_a_learned_potential_in_MPa/K": null, "Reuss_bulk_modulus_at_300_K_by_a_learned_potential_in_GPa": null, "heat_capacity_at_constant_pressure_at_300_K_by_a_learned_potential_in_J/(K·mol_of_atoms)": null, "thermal_expansion_along_a_at_300_K_by_a_learned_potential_in_10⁻⁶/K": null, "thermal_expansion_along_b_at_300_K_by_a_learned_potential_in_10⁻⁶/K": null, "thermal_expansion_along_c_at_300_K_by_a_learned_potential_in_10⁻⁶/K": null}, "structure": {"cell": {"a": 4.537}, "sites": [["Cs", "1a", 0, 0, 0], ["I", "1b", 0.5, 0.5, 0.5]], "relaxed_in": "r²SCAN+rVV10", "starting_structure": "a measured one from the Crystallography Open Database"}, "notes_on_the_results": {"notes": ["Thermal expansion, quasi-harmonic to first order, in the learned potential PET-OMat, which learned PBE. The potential itself relaxed the crystal, to 51.00 Å³ per atom (9% more than in r²SCAN+rVV10), and every value here is for that structure, which DFT didn't relax. The expansion isn't settled, since some modes change so steeply with strain that the approximation fails by 300 K, as it does near a soft mode or in a very anharmonic crystal. Taken at face value it gives a mean linear coefficient of 65.9 × 10⁻⁶/K. The numbers that follow may be far off, and aren't counted as results. The phonons are on a dense mesh, with the crystal pulled and pushed a little. It leaves out electrons, spins, defects, melting and other changes of phase, and any anharmonicity beyond the modes' shift with strain.", "Structure as PET-OMat, and not DFT, relaxed it: {\"group\": \"Pm-3m\", \"cell\": {\"a\": 4.672}, \"sites\": [[\"Cs\", \"1a\", 0, 0, 0], [\"I\", \"1b\", 0.5, 0.5, 0.5]]} Neighbours: Cs has 8 I at 4.05 Å [CsI₈ cube]. I has 8 Cs at 4.05 Å.", "At 300 K the mean linear coefficient is 65.9 × 10⁻⁶/K. The mean coefficient is 64.1 at 100 K and 65.6 at 200 K. By 400 K its mean length has changed by over 1.7%, beyond which this first-order theory isn't trusted. At face value, and if the crystal stays solid, it gives an average of 66.1 from 300 to 1000 K, which isn't counted as a result. The modes and the stiffness are kept as at 0 K, so a real crystal's coefficient usually rises further when hot.", "At 300 K the coefficient is the mean Grüneisen parameter, 2.34, times the heat capacity, 0.80 J/(K cm³), over three times the bulk modulus, 9.5 GPa by Reuss's bound, all at the volume that zero-point motion gives at 0 K. The first two multiply to the thermal pressure coefficient, by which the pressure rises at fixed volume: 1.88 MPa/K.", "The lowest third of the modes, at 29 cm⁻¹ on average and with 64% of their kinetic energy on Cs, have a Grüneisen parameter of 2.58, and add 24.3 × 10⁻⁶/K to the mean coefficient. For the middle third (42 cm⁻¹, 52% on Cs) those are 2.11 and 19.9, and for the highest (56 cm⁻¹, 66% on I) 2.32 and 21.8.", "Zero-point motion changes the static crystal's volume by +0.58%, and warming to 300 K by a further +5.53%. That takes the bulk modulus from the static crystal's 9.7 GPa to 7.3. The heat capacity at 300 K is 24.9 J/(K·mol of atoms) at constant volume, and 28.3 at constant pressure."]}, "run_times": {"this_calculation": ["The learned potential PET-OMat, relaxation (2 atoms): 7 s on 4 vCPUs (AMD EPYC).", "The learned potential PET-OMat, relaxation, and quasi-harmonic phonons in supercells (2-atom unit cell): 22 s on 4 vCPUs (AMD EPYC).", "Together these used 1.9 vCPU-minutes."]}}